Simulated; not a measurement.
{"what": "The least recoil energy that knocks N off a surface, as in sputtering and in the ion step of plasma atomic layer etching", "surface": "TiN(111), with a full layer of F in the places of the next N", "kick": "It's given to the N atom, along the outward normal.", "series": "Other records change the material, its ending, the modifier, its coverage, the kicked atoms or the angle.", "method": "Born–Oppenheimer molecular dynamics in plane-wave PAW DFT, with r²SCAN in VASP, a cutoff of 400 eV and no dipole correction. It has a shifted 2×2 mesh, Gaussian smearing of 0.2 eV, whose free energy it follows, and the PAW files F, N, O and Ti_pv.", "search": "The kicked atoms are given one common velocity, and the rest start still, at 0 K. Velocity Verlet moves them on VASP's forces, with no thermostat and a time step that keeps each move under about 0.1 Å. As bonds stretch, the electrons are solved again from spin-polarised starts, and a lower state is taken. A trial near the threshold then goes back to about where that state became the lower. The energy that it still gains is added to the outward motion of the kicked atoms and their ligands. A trial ends once the leading atom has turned back, or has come clear, with whatever it carries, by 2.5 Å more than the covalent radii's sum and at least 4 Å, or by 0.8 Å less once it's over the whole slab and pulled by under 0.2 eV/Å. One that does neither in 1.6 ps or 700 steps, or that nears the slab's next image, counts as not leaving. One that is clear counts as leaving if it has energy to spare. That is its kinetic energy along the normal, less the binding that remains and the numerical drift of the total energy, of which a hot molecule, or one with atoms that weren't kicked, is charged only its rise's share. The binding comes from the slab and the fragment calculated apart, each neutral and as it stands. Kicks are tried until one that takes it off and one that doesn't lie within 6%. That assumes that a stronger kick never does less, which can fail where the atom runs into others or can take them with it. Where that seemed likely, a weaker kick was tried too.", "limits": "This is one site and one direction, and counts only the first flight. What leaves is taken to be neutral, and the electrons stay in their lowest state that was found. Their total spin is free to change, which a real flight may be too quick for, and would then cost more. There are no vibrations, which would spread the threshold, and no spin–orbit coupling, which would lower it for a heavy open-shell atom. It isn't the ion energy at which sputtering begins, since an ion passes on only part of its energy, and that has to be turned outwards.", "check_against_measurements": "Three thresholds in r²SCAN were checked against electron-beam damage. A threshold's largest part is the energy to free an atom, which was checked by 24 elements' cohesive energies, without zero-point or spin–orbit terms. In r²SCAN those are a mean of 0.36 eV (6%) off, and the differences between elements 0.51 eV (25%), of which 94% have the right sign. The three thresholds meet the marks that were set beforehand, and those differences miss theirs, of 20%. Neither check has a surface of this sort, so it's unchecked.", "slab": "Ti₄₈F₁₂N₃₆O₁₂, over 93 Å². The slab was cut from the bulk crystal, with 7 atomic layers, of which 4 are Ti. The lowest 3 are held at the bulk's places. A held layer of O covers its back. The full, ordered layer is an idealised ending. Its lattice is r²SCAN+rVV10's, from our DFT code. Its free atoms were relaxed in r²SCAN in VASP, to a largest force of 0.03 eV/Å.", "threshold_in_r²SCAN": {"eV": 17.1, "between_eV": [16.67, 17.59], "found": "as the middle of those two kicks, to within 2.7%", "the_N_leaves_just_above_it_as": "N", "ratio_to_the_frozen_removal_energy": 2.04}, "the_kicked_atoms": {"about": "In r²SCAN, before the kick. Bonds are judged by distance, up to 1.25 times the covalent radii's sum, but none is counted between a compound's cations, and only one for an H on a non-metal. Bader's charges scatter by about 0.1 e between like atoms.", "kicked_mass_Da": 14.0, "depth_of_the_N_under_the_highest_atom_Å": 2.45, "bonds_to_the_rest_Å": {"N–Ti": [2.03, 2.03, 2.03, 2.07, 2.08, 2.09]}, "in_the_way": "Going straight, a kicked N would pass 1.67 Å from Ti 76. They're 2.03 Å apart at rest, and their covalent radii sum to 2.31. So it probably has to squeeze past, and the threshold may not be a measure of its bonds alone.", "Bader_charges_e": {"the_kicked_N": -1.86, "mean_of_the_atoms_that_hold_it": {"Ti": 1.74}}}, "frozen_removal_energy": {"about": "The energy to take the kicked atoms far away with every atom frozen, theirs and the slab's, as single points on the r²SCAN structure. The slab and the free atoms are each neutral, and each the lowest that a few starting spins led to. The other methods start from r²SCAN's electronic states, and only rVV10 has long-range dispersion. Nothing relaxes, so it's more than a desorption energy.", "eV": {"r²SCAN": 8.38, "r²SCAN+rVV10": 8.55, "PBEsol": 9.12, "RPBE": 7.76}, "the_methods": "agree that it costs energy", "spread_eV": 1.35, "spread_%_of_r²SCAN's": 16.1, "moments_in_r²SCAN_μB": {"free N": 3, "the slab that is left": 0.0}}, "trials_in_r²SCAN": [{"kick_eV": 12.04, "outcome": "the N turned back", "after_fs": 45, "steps_calculated": 33, "highest_rise_Å": 2.37, "drift_of_the_total_energy_%_of_the_kick": 0.4}, {"kick_eV": 15.05, "outcome": "the N turned back", "after_fs": 46, "steps_calculated": 38, "highest_rise_Å": 2.87, "drift_of_the_total_energy_%_of_the_kick": 0.1}, {"kick_eV": 16.67, "outcome": "the N turned back", "after_fs": 66, "steps_calculated": 58, "highest_rise_Å": 3.61, "gained_by_changes_of_spin_state_eV": 0.01, "drift_of_the_total_energy_%_of_the_kick": 0.5}, {"kick_eV": 17.59, "outcome": "N leaves", "after_fs": 91, "steps_calculated": 71, "highest_rise_Å": 5.48, "kinetic_energy_along_the_normal_eV": 0.64, "binding_that_remains_eV": 0.06, "spare_eV": 0.56, "gained_by_changes_of_spin_state_eV": 0.02, "drift_of_the_total_energy_%_of_the_kick": 0.1}, {"kick_eV": 18.81, "outcome": "N leaves", "after_fs": 58, "steps_calculated": 67, "highest_rise_Å": 5.18, "kinetic_energy_along_the_normal_eV": 2.81, "binding_that_remains_eV": 0.07, "spare_eV": 2.71, "gained_by_changes_of_spin_state_eV": 0.04, "drift_of_the_total_energy_%_of_the_kick": 0.2}], "the_slowest_flight_that_left": {"about": "In r²SCAN, after the kick of 17.59 eV. The rise, the kinetic energy and the pull are along the normal, for the centre of mass of the kicked atoms with any ligands that hung on them, less any that have broken away. Their moment is that within the PAW spheres, which hold only part of it.", "columns": ["fs", "rise_Å", "kinetic_energy_eV", "the_cell's_potential_energy_eV", "pull_back_eV_per_Å", "moment_μB"], "rows": [[3.53, 0.54, 15.54, 2.05, 6.49, 0.0], [7.41, 1.07, 12.18, 5.13, 5.18, 0.0], [11.01, 1.52, 10.19, 6.58, 4.39, 0.0], [15.86, 2.05, 7.36, 8.16, 5.78, 0.0], [21.78, 2.58, 4.56, 8.58, 3.96, 0.75], [27.89, 3.02, 3.14, 9.36, 2.78, 1.21], [37.02, 3.55, 1.89, 11.71, 1.88, 1.47], [48.81, 4.08, 1.17, 12.92, 0.91, 1.73], [60.76, 4.52, 0.87, 15.01, 0.53, 1.85], [77.08, 5.05, 0.71, 14.53, 0.2, 1.9]], "hardest_pull_eV_per_Å": 6.74, "at_a_rise_of_Å": 0.63, "as_N_comes_clear": {"angle_from_the_normal_deg": 3, "kinetic_energy_of_its_sideways_motion_eV": 0.0, "kinetic_energy_of_the_slab_eV": 3.28, "largest_move_of_an_atom_of_the_slab_Å": 0.96}}, "least_energy_of_a_particle_that_could_give_the_kick": {"about": "By the kinematics of one elastic head-on collision, from the r²SCAN threshold. They hold only for one direct hit from behind the atom, as by an electron that has crossed a thin foil, and aren't thresholds for a plasma's ions.", "an_ion_eV": {"He": 24.8, "Ne": 17.7, "Ar": 22.3, "Kr": 34.9, "Xe": 49.2}, "an_electron_keV": 99.6}, "tests_of_the_method": {"The frozen removal energy in r²SCAN on a shifted 3×3 mesh": {"eV": 8.45, "difference_eV": 0.07, "difference_%": 0.8}, "The frozen removal energy in r²SCAN with harder or semicore PAW files at 600 eV": {"eV": 8.53, "difference_eV": 0.15, "difference_%": 1.8}}, "structure": {"about": "In Å, with atoms counted from 0.", "cell": [[10.347, 0.0, 0.0], [-5.174, 8.961, 0.0], [0.0, 0.0, 23.4]], "symbols": ["Ti", "Ti", "Ti", "Ti", "Ti", "Ti", "Ti", "Ti", "Ti", "Ti", "Ti", "Ti", "N", "N", "N", "N", "N", "N", "N", "N", "N", "N", "N", "N", "Ti", "Ti", "Ti", "Ti", "Ti", "Ti", "Ti", "Ti", "Ti", "Ti", "Ti", "Ti", "N", "N", "N", "N", "N", "N", "N", "N", "N", "N", "N", "N", "Ti", "Ti", "Ti", "Ti", "Ti", "Ti", "Ti", "Ti", "Ti", "Ti", "Ti", "Ti", "N", "N", "N", "N", "N", "N", "N", "N", "N", "N", "N", "N", "Ti", "Ti", "Ti", "Ti", "Ti", "Ti", "Ti", "Ti", "Ti", "Ti", "Ti", "Ti", "F", "F", "F", "F", "F", "F", "F", "F", "F", "F", "F", "F", "O", "O", "O", "O", "O", "O", "O", "O", "O", "O", "O", "O"], "positions": [[-1.725, 2.987, 2.95], [-1.725, 5.974, 2.95], [-4.312, 7.468, 2.95], [0.862, 1.494, 2.95], [0.862, 4.481, 2.95], [3.449, 0.0, 2.95], [3.449, 2.987, 2.95], [3.449, 5.974, 2.95], [0.862, 7.468, 2.95], [6.036, 1.494, 2.95], [6.036, 4.481, 2.95], [8.623, 0.0, 2.95], [0.0, 2.987, 4.17], [0.0, 5.974, 4.17], [-2.587, 7.468, 4.17], [2.587, 1.494, 4.17], [2.587, 4.481, 4.17], [5.174, 0.0, 4.17], [5.174, 2.987, 4.17], [5.174, 5.974, 4.17], [2.587, 7.468, 4.17], [7.761, 1.494, 4.17], [-2.587, 4.481, 4.17], [0.0, 0.0, 4.17], [-0.862, 1.494, 5.389], [-0.862, 4.481, 5.389], [-3.449, 5.974, 5.389], [1.725, 0.0, 5.389], [1.725, 2.987, 5.389], [-0.862, 7.468, 5.389], [4.312, 1.494, 5.389], [4.312, 4.481, 5.389], [1.725, 5.974, 5.389], [6.898, 0.0, 5.389], [6.898, 2.987, 5.389], [4.312, 7.468, 5.389], [0.86, 1.498, 6.635], [0.862, 4.483, 6.631], [-1.72, 5.979, 6.647], [3.456, 0.003, 6.643], [3.454, 2.992, 6.647], [0.86, 7.472, 6.635], [6.036, 1.496, 6.631], [6.034, 4.485, 6.635], [3.456, 5.977, 6.643], [8.628, 0.004, 6.647], [-1.718, 2.99, 6.643], [-4.312, 7.47, 6.631], [0.019, -0.002, 7.892], [0.017, 2.996, 7.892], [-2.602, 4.474, 7.887], [-2.604, 7.475, 7.89], [2.571, 1.487, 7.886], [0.019, 5.972, 7.891], [5.19, 0.009, 7.892], [5.193, 2.985, 7.892], [2.57, 4.488, 7.89], [2.571, 7.461, 7.887], [7.744, 1.501, 7.889], [5.19, 5.983, 7.892], [-3.457, 8.96, 9.072], [1.711, 2.989, 9.099], [-0.853, 4.479, 9.135], [-0.855, 7.472, 9.143], [4.321, 1.492, 9.135], [1.716, 5.973, 9.072], [1.711, 8.963, 9.099], [6.89, 2.986, 9.072], [4.318, 4.485, 9.143], [4.321, 7.466, 9.135], [-0.855, 1.498, 9.143], [6.885, 5.976, 9.099], [6.084, 7.489, 10.217], [0.919, 1.474, 10.218], [8.564, 3.0, 10.217], [-1.766, 5.964, 10.213], [-1.784, 8.974, 10.217], [0.91, 4.502, 10.217], [0.919, 7.448, 10.218], [6.084, 1.515, 10.217], [3.407, 2.977, 10.213], [3.39, 5.987, 10.217], [3.407, 8.951, 10.213], [6.092, 4.461, 10.218], [-2.563, 7.463, 11.5], [2.606, 1.501, 11.521], [-0.003, 2.99, 11.41], [-0.014, 5.979, 11.441], [5.17, 0.003, 11.41], [2.611, 4.475, 11.5], [2.606, 7.475, 11.521], [7.785, 1.488, 11.5], [5.16, 2.992, 11.441], [5.17, 5.977, 11.41], [-0.014, 0.005, 11.441], [-2.568, 4.488, 11.521], [6.898, 2.987, 2.0], [6.898, 0.0, 2.0], [4.312, 7.468, 2.0], [4.312, 4.481, 2.0], [4.312, 1.494, 2.0], [1.725, 5.974, 2.0], [1.725, 2.987, 2.0], [1.725, 0.0, 2.0], [-0.862, 7.468, 2.0], [-0.862, 4.481, 2.0], [-0.862, 1.494, 2.0], [-3.449, 5.974, 2.0]], "held_atoms": [0, 1, 2, 3, 4, 5, 6, 7, 8, 9, 10, 11, 12, 13, 14, 15, 16, 17, 18, 19, 20, 21, 22, 23, 24, 25, 26, 27, 28, 29, 30, 31, 32, 33, 34, 35, 96, 97, 98, 99, 100, 101, 102, 103, 104, 105, 106, 107], "kicked_atoms": [60], "direction_of_the_kick": [0, 0, 1], "moves_of_over_0.2_Å_by_the_end_of_the_trial_at_17.59_eV": {"N 60": [0.03, -0.07, 5.48], "Ti 72": [0.0, 0.17, 0.57], "Ti 73": [-0.03, -0.13, 0.48], "Ti 75": [0.04, 0.06, 0.19], "Ti 76": [-0.06, -0.01, 0.47], "Ti 78": [-0.18, 0.04, -0.08], "Ti 82": [0.09, 0.03, 0.18], "F 84": [0.42, -0.71, 0.47], "F 85": [0.44, 0.73, 0.44], "F 87": [0.24, -0.06, -0.05], "F 89": [-0.09, 0.22, -0.12], "F 90": [-0.16, -0.14, -0.18], "F 91": [-0.17, 0.17, -0.1], "F 92": [0.24, 0.06, -0.06], "F 94": [-0.69, -0.02, 0.49], "F 95": [-0.07, -0.2, -0.17]}}, "run_times": ["r²SCAN relaxation in VASP (108 atoms): 3,373 s on 32 vCPUs (AMD EPYC).", "single point in VASP (r²SCAN), 8 runs (107 to 108 atoms): 724 to 5,625 s each on 32 vCPUs (AMD EPYC, Intel Xeon).", "single points of a free atom or molecule in VASP, in several spin states (r²SCAN), 2 runs (1 atoms): 18 to 43 s each on 16 vCPUs (AMD EPYC, Intel Xeon).", "a leg of a r²SCAN trajectory in VASP, 18 runs (108 atoms): 1,774 to 14,317 s each on 32 vCPUs (AMD EPYC, Intel Xeon).", "single points in VASP (r²SCAN, r²SCAN+rVV10, PBEsol, RPBE), 2 runs (107 to 108 atoms): 679 to 1,300 s each on 32 vCPUs (AMD EPYC).", "single points of a free atom or molecule in VASP, in several spin states (r²SCAN, r²SCAN+rVV10, PBEsol, RPBE) (1 atoms): 28 s on 16 vCPUs (AMD EPYC).", "r²SCAN single point in VASP, with Bader's charges by critic2 (108 atoms): 823 s on 32 vCPUs (AMD EPYC)."]}